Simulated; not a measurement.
{"formula": "RbPrS2", "space_group": "R-3m", "property": "Seebeck coefficient against doping and temperature", "of": {"carriers": "holes"}, "method": {"name": "Boltzmann equation at a constant relaxation time, on r²SCAN's bands with spin–orbit coupling and without rVV10", "program": "VASP 6.6.1 and BoltzTraP2 26.3.1", "known_error": "In our only tests with gaps over 1 eV in r²SCAN, on three oxides and TiCoSb, whose gaps reach 2.2 eV, it fell short of all 14 measured coefficients, typically by a third."}, "notes": ["The bands are VASP's, with its own PAW files, since our DFT code can't give spin–orbit coupling with the PAW files that we made to hold 4f in the core. So their gap without the coupling can differ from the ground state's.", "BoltzTraP2 interpolated the bands from 240 k-points that symmetry leaves distinct, and misses further points near the edges by about 1 meV.", "Each mass is that of one parabolic band with as many holes and the same conductivity or Seebeck coefficient.", "The values without an axis are for grains of all orientations side by side.", "While one sign of carrier conducts, the coefficient depends on how the relaxation time changes with energy, and not on its length. The second set of values has scattering in proportion to the density of states, which in doped crystals missed measurements by more, nearly always falling short, and sometimes had the wrong sign.", "Doping only moves the Fermi level in the static crystal's bands, which is crude at 10²¹ per cm³. Phonon drag and polarons are left out, and whether the crystal can be so doped or so heated isn't calculated.", "The remaining notes are on the crystal's structure and ground state.", "Pr is calculated as trivalent, with its 4f electrons held in the core, so their moment and levels are left out. Its PAW file is pslibrary's, regenerated with an added f projector that was set by agreement with VASP.", "The gap in r²SCAN+rVV10 is usually too narrow, but the 4f levels that are left out, above all Pr's and Tb's, can really lie inside a wide gap, and make the real one narrower still."], "structure": {"cell": {"a": 4.229, "c": 22.899}, "sites": [["Rb", "3a", 0, 0, 0], ["Pr", "3b", 0, 0, 0.5], ["S", "6c", 0, 0, 0.2339]], "relaxed_in": "r²SCAN+rVV10", "starting_structure": "a measured one from the Crystallography Open Database"}, "values": {"net_doping_per_cm3": [1e+18, 1e+19, 1e+20, 1e+21], "seebeck_coefficient_microvolt_per_K": {"300 K": [520, 327, 166, 72], "600 K": [674, 477, 290, 152], "900 K": [773, 575, 381, 212]}, "seebeck_coefficient_with_scattering_by_density_of_states_microvolt_per_K": {"300 K": [420, 228, 75, -19], "600 K": [552, 354, 168, 30], "900 K": [638, 441, 247, 85]}, "seebeck_coefficient_by_axis_microvolt_per_K": {"a": {"300 K": [521, 328, 166, 66], "600 K": [671, 474, 286, 146], "900 K": [769, 571, 377, 209]}, "c": {"300 K": [512, 319, 159, 126], "600 K": [703, 506, 323, 190], "900 K": [799, 601, 406, 229]}}, "conductivity_over_relaxation_time_1e18_per_ohm_m_s": {"300 K": [0.026, 0.26, 2.3, 14], "600 K": [0.017, 0.17, 1.6, 12], "900 K": [0.012, 0.12, 1.2, 10]}, "conductivity_over_relaxation_time_by_axis_1e18_per_ohm_m_s": {"a": {"300 K": [0.036, 0.35, 3.1, 19], "600 K": [0.023, 0.23, 2.2, 16], "900 K": [0.016, 0.16, 1.6, 13]}, "c": {"300 K": [0.0076, 0.074, 0.62, 4.3], "600 K": [0.0053, 0.052, 0.5, 4.4], "900 K": [0.0044, 0.044, 0.43, 4.0]}}, "fermi_level_below_the_valence_band_top_eV": {"300 K": [-0.09, -0.02, 0.05, 0.18], "600 K": [-0.26, -0.14, -0.01, 0.14], "900 K": [-0.47, -0.29, -0.11, 0.09]}, "conductivity_mass_in_electron_masses": {"300 K": [1.1, 1.1, 1.2, 2.0], "600 K": [1.6, 1.7, 1.8, 2.4], "900 K": [2.3, 2.3, 2.3, 2.7]}, "seebeck_mass_in_electron_masses": {"300 K": [1.2, 1.3, 1.5, 2.5], "600 K": [2.0, 2.0, 2.2, 3.1], "900 K": [2.9, 2.9, 3.0, 3.5]}, "highest_power_factor_over_relaxation_time_1e10_W_per_m_K2_s": {"300 K": 7.2, "600 K": 27, "900 K": 46}, "doping_at_that_power_factor_per_cm3": {"300 K": 1e+21, "600 K": 1e+21, "900 K": 1e+21}, "seebeck_coefficient_at_that_power_factor_microvolt_per_K": {"300 K": 72, "600 K": 152, "900 K": 212}, "with_a_coefficient_of_at_least_100_microvolt_per_K": {"highest_power_factor_over_relaxation_time_1e10_W_per_m_K2_s": {"300 K": 7.1}, "doping_at_that_power_factor_per_cm3": {"300 K": 3e+20}, "seebeck_coefficient_at_that_power_factor_microvolt_per_K": {"300 K": 111}}, "gap_of_these_bands_eV": 2.54}, "ground_state": {"method": "r²SCAN+rVV10", "program": "our DFT code", "energy_above_hull_meV_per_atom": 0, "magnetic_order_without_4f_moments": "none"}, "notes_on_the_results": {"notes": ["The bands have a gap of 2.54 eV, against a gap of 2.59 eV without spin–orbit coupling. The 4f electrons of Pr are held in the core. That leaves out their moments, which would scatter the carriers, and their levels, which may lie in the gap and trap them.", "Within 0.3 eV of their top, the valence bands have maxima at Γ (one valley), at Γ (one valley, 0.08 eV lower) and at Γ (one valley, 0.26 eV lower).", "The highest power factor is sought among the dopings of 10¹⁷ to 10²¹ per cm³ that give the coefficient the carriers' own sign, and leave the Fermi level within 0.5 eV of the gap. At 300, 600 and 900 K it is still rising at one of those limits. At 300 K its coefficient is under 100 μV/K in size, so the carriers' own conduction of heat would leave a poor thermoelectric."]}, "run_times": {"this_property": ["VASP, r²SCAN single point, 2 runs (4 atoms): 14 s (49 k-points, light settings) and 41 s (196 k-points) on 4 vCPUs (AMD EPYC).", "VASP, r²SCAN single point with band energies (4 atoms, 100 k-points, bands at 77 k-points): 1.9 min on 4 vCPUs (Intel Xeon).", "VASP, r²SCAN+SOC single point with band energies, 3 runs (4 atoms, 100 k-points): from 3.1 min (bands at 48 k-points) to 5.0 min (bands at 143 k-points) on 16 vCPUs, summing to 13 min.", "BoltzTraP2, band interpolation and Boltzmann transport (4 atoms, 5 bands, 240 irreducible k-points): 5 s on 4 vCPUs (AMD EPYC).", "BoltzTraP2, band interpolation and search for valleys (4 atoms, 5 bands, 240 irreducible k-points): 3 s on 4 vCPUs (AMD EPYC).", "Together these used 3.6 vCPU-hours."]}}